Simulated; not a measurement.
{"formula": "NaNO2", "space_group": "Imm2", "property": "Raman spectrum", "method": {"name": "harmonic modes at Γ, from force constants, Born charges and Raman tensors by perturbation theory in r²SCAN, with Placzek's formula for a powder's areas at 532 nm and 300 K, off resonance", "program": "The DFT code, with our own scripts for the modes, their symmetries and their areas", "known_error": "In our tests on 40 insulators, half of 110 measured Raman lines were met within 1.4%, and nine in ten within 7%; the line of largest area was the one that is measured strongest in 8 of 10 crystals (whose spectra we took from memory), and no efficiency was set against a measured one."}, "notes": ["Strongest means of largest area. Widths aren't calculated, and a narrow line may stand taller.", "Only a few kinds of bond are examined in naming a mode's motion, so it may also stretch others.", "Stability away from Γ wasn't calculated.", "The remaining notes are on the crystal's structure and ground state.", "The gap in r²SCAN is typically 20 to 30% too narrow, by our tests."], "caution": "Some of these results are doubtful; see the notes after them.", "values": {"lines_allowed_by_symmetry": 9, "strongest_line_cm-1": 139, "strongest_line_percent_of_area": 48, "strongest_line_efficiency_1e-9_per_cm_per_sr": 82, "total_efficiency_1e-9_per_cm_per_sr": 170, "lines": [{"frequency_cm-1": 139, "symmetry": "A2", "area_percent_of_strongest": 100, "kinetic_energy_and_motion": "O 100%; turns NO₂ groups"}, {"frequency_cm-1": 167, "symmetry": "B1", "area_percent_of_strongest": 4, "kinetic_energy_and_motion": "Na 61%, N 30%"}, {"frequency_cm-1": 168, "symmetry": "B2", "area_percent_of_strongest": 9, "kinetic_energy_and_motion": "O 65%, Na 20%, N 15%; turns NO₂ groups"}, {"frequency_cm-1": 212, "symmetry": "B2", "area_percent_of_strongest": 2, "kinetic_energy_and_motion": "O 52%, Na 47%"}, {"frequency_cm-1": 215, "symmetry": "A1", "area_percent_of_strongest": 1, "kinetic_energy_and_motion": "Na 67%, O 24%"}, {"frequency_cm-1": 251, "symmetry": "B1", "area_percent_of_strongest": 16, "kinetic_energy_and_motion": "N 50%, O 44%; turns NO₂ groups"}, {"frequency_cm-1": 842, "symmetry": "A1", "area_percent_of_strongest": 18, "kinetic_energy_and_motion": "O 82%, N 18%; bends NO₂ groups"}, {"frequency_cm-1": 1247, "symmetry": "B2", "area_percent_of_strongest": 5, "kinetic_energy_and_motion": "N 64%, O 36%; stretches N–O antisymmetrically"}, {"frequency_cm-1": 1367, "symmetry": "A1", "area_percent_of_strongest": 54, "kinetic_energy_and_motion": "N 53%, O 47%; stretches N–O symmetrically"}], "optical_modes_by_where_symmetry_allows_them": {"Raman": "A2", "Raman and infrared": "3A1 + 2B1 + 3B2"}, "mean_electronic_permittivity": 2.19}, "structure": {"cell": {"a": 3.489, "b": 5.388, "c": 5.515}, "sites": [["Na", "2a", 0, 0, 0], ["N", "2a", 0, 0, 0.464], ["O", "4d", 0, 0.196, 0.5876]], "relaxed_in": "r²SCAN", "starting_structure": "a measured one from the Crystallography Open Database"}, "measured": ["The measured highest Raman-active phonon that isn't an LO mode is 1327 cm⁻¹, at room temperature, by Raman scattering (Chen et al., arXiv:2511.01389, 2025).", "A measured frequency includes anharmonicity, which a harmonic one leaves out, and a mode that the measurement doesn't see can lie higher."], "ground_state": {"method": "r²SCAN", "program": "dft", "energy_above_hull_meV_per_atom": 29, "magnetic_order": "none"}, "notes_on_the_results": {"notes": ["This crystal's measured lines, matched by symmetry and order, are from Chen et al. (arXiv:2511.01389; at 300 K).", "In the vibration at 139 cm⁻¹, with the largest move of an atom taken as 0.1 Å, the first-order changes of length include −0.07 to +0.07 Å for Na–O (2.44 to 2.51 Å long, and changing most at 2.44).", "With a least direct gap of only 3.03 eV in r²SCAN, the Raman strengths are rough, and in our test a gap of 1.2 eV gave ZnO the wrong strongest line. They grow fast as a gap narrows, so any error in the gap shows in them, and a laser of 2.33 eV that is near the real gap, or above it, gives other strengths, by resonance.", "Polar modes are given at their transverse frequencies, with only the Raman area that is scattered within about 15 cm⁻¹ of those. Their longitudinal and oblique waves scatter at other frequencies, up to 1385 cm⁻¹, and are left out of the lines, the total and the shares."]}, "run_times": {"this_property": ["r²SCAN DFPT Γ-point phonons, permittivity and Born charges with their ground state (4 atoms, 180 k-points, further k-points of its own for the field's response): 15 s on 4 vCPUs (AMD EPYC).", "r²SCAN DFPT Raman tensors and χ⁽²⁾ with their ground state (4 atoms, 5×5×5 k-mesh, further k-points of its own for the field's response): 10 s on 16 vCPUs (AMD EPYC).", "Together these used 3.7 vCPU-minutes."]}}